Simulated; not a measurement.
{"formula": "BeSe", "space_group": "P6_3mc", "property": "point defect", "of": {"defect": "interstitial Be"}, "method": {"name": "HSE06 supercell at one k-point, with the atoms held where r²SCAN left them after a search in PBEsol, and corrected for its size", "program": "VASP 6.6.1, with our DFT code for the band gap and the permittivities, and pydefect 0.10.1 for the correction"}, "notes": ["Charges from +2 to −4 were calculated, in a supercell of 56 atoms whose images lie 9.6 Å apart. There, at one mean-value k-point, away from Γ, VASP relaxed 19 defect structures with PBEsol, and then, with r²SCAN, the best at each charge that the defect held. A relaxation stops, often at its first step in the second functional, once it is predicted to gain under 4 meV more in the first or 8 meV in the second, and that gain is counted. One that runs out of steps may have up to 50 meV left. The size correction (after Kumagai and Oba) uses a static permittivity of 7.3 to 7.7 by axis.", "VASP then ran HSE06 on six of the defect's structures and on the perfect cell, with the atoms held. Those are the states that were stable in r²SCAN or might become so, and the hybrid hasn't tested any other charge. The valence-band top is the perfect cell's highest level, moved by r²SCAN's step from its k-point to the true top, and the gap of 4.1 eV is HSE06's by our DFT code.", "Each charge's spin was chosen at a k-point that splits degenerate levels, and in PBEsol unless another came close there, so a higher one may be the true one. Only the nearest neighbours are listed, so longer bonds may be left out.", "The remaining notes are on the crystal's structure and ground state.", "The gap in r²SCAN is typically 20 to 30% too narrow, by our tests."], "caution": "Some of these results are doubtful; see the notes after them.", "structure": {"cell": {"a": 3.64, "c": 6.004}, "sites": [["Be", "2b", "1/3", "2/3", 0], ["Se", "2b", "1/3", "2/3", 0.3738]], "relaxed_in": "r²SCAN", "starting_structure": "a calculated one from the Alexandria database"}, "values": {"host_band_gap_eV": 4.12, "stable_charges": [2, 1, 0, -2], "further_charges_may_be_stable": true, "transition_levels": [{"charges": "+2/+1", "above_valence_band_eV": 1.69, "below_conduction_band_eV": 2.43}, {"charges": "+1/0", "above_valence_band_eV": 2.34, "below_conduction_band_eV": 1.78}, {"charges": "0/-2", "above_valence_band_eV": 3.48, "below_conduction_band_eV": 0.64}]}, "ground_state": {"method": "r²SCAN", "program": "our DFT code", "energy_above_hull_meV_per_atom": 7, "magnetic_order": "none"}, "notes_on_the_results": {"notes": ["As the Fermi level rises through the gap, the defect's charge goes from +2 to +1, then 0, then −2. (+2/+1) lies 1.69 eV above the valence-band top and 2.43 eV below the conduction-band bottom. (+1/0) lies 2.34 eV above the valence-band top and 1.78 eV below the conduction-band bottom. (0/−2) lies 3.48 eV above the valence-band top and 0.64 eV below the conduction-band bottom. It takes more than one electron at once, but there the charge −1 lies 0.06 eV higher, so near that a negative U isn't shown.", "Counting from the valence-band top, the study from r²SCAN's energies, in the same gap, has (+2/+1) at 1.62 eV; (+1/0) at 2.42 eV; (0/−1) at 3.51 eV; (−1/−2) at 3.53 eV.", "At a charge of +2, it has 6 Se at 2.34 to 2.79 Å and 3 Be at 2.44 to 2.47 Å. At a charge of +1, with one unpaired electron and 50% of the atoms' spin on one Be, it has 3 Se at 2.25 Å and 6 Be at 2.54 to 2.67 Å. At a charge of 0, it has 6 Be at 2.12 to 2.57 Å and 3 Se at 2.17 to 2.21 Å, and 2 Be atoms have moved 0.7 to 0.8 Å towards it. At a charge of −2, it has 5 Be at 2.05 to 2.29 Å and 2 Se at 2.10 to 2.30 Å, and 3 Be atoms have moved 0.9 to 1.0 Å towards it.", "At a charge of −2 the defect has more electrons than its kind usually holds. The extra electrons may be trapped on the host's atoms beside it, and no run shows whether they would be lower if trapped far away.", "HSE06 often makes so wide a gap too narrow, by a few tenths of an eV or, in the widest, by over 2 eV, so levels may lie further from one edge or both than is given, and one just inside the true gap may be missed.", "The remaining notes are on the crystal's structure and ground state.", "The crystal lies 7 meV per atom above another structure of this formula, one from the Materials Project in space group F-43m."], "on_the_method": {"known_error": "This sort of defect wasn't checked systematically, but donors' levels deeper than 0.1 eV were 0.3 eV from measured ones on average, and anion vacancies' 0.5 eV."}}, "run_times": {"this_property": ["Our DFT code, r²SCAN single point (4 atoms, 196 k-points): 4 s on 4 vCPUs (Intel Xeon).", "Our DFT code, HSE06 single point with band energies (4 atoms, 75 k-points, bands at 4 k-points): 7 s on 16 vCPUs (AMD EPYC).", "Our DFT code, r²SCAN single point with band energies (4 atoms, 320 k-points, bands at 4 k-points): 4 s on 4 vCPUs (Intel Xeon).", "Our DFT code, r²SCAN DFPT Γ-point phonons, permittivity and Born charges with their ground state (4 atoms, 196 k-points, further k-points of its own for the field's response): 19 s on 4 vCPUs (AMD EPYC).", "pydefect, finite-size charge corrections, 27 runs: 2 to 3 s each on 4 vCPUs, summing to 55 s.", "Its runs, timed or not, include those on the perfect crystal, and the semilocal search for the defect's structures."]}}